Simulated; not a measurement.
{"formula": "SrLa2S2F4", "space_group": "I4/mmm", "property": "point defect", "of": {"defect": "Li on Sr's site"}, "method": {"name": "r²SCAN supercell at one k-point, searched from several starting structures in PBEsol, corrected for its size, and set against HSE06's band edges", "program": "VASP 6.6.1, with our DFT code for the band edges and the permittivity, and pydefect 0.10.1 for the correction", "known_error": "Twenty-four acceptors' levels were 0.26 eV from measured ones on average, and mostly too deep; formation energies were 0.5 eV off for Schottky and Frenkel pairs, nearly all in halides, and a like calculation of neutral oxygen vacancies was 0.8 eV off."}, "notes": ["Charges from +1 to −1 were calculated, in a supercell of 81 atoms whose images lie 12.2 Å apart. There, at one mean-value k-point, away from Γ, VASP relaxed ten defect structures with PBEsol, and then, with r²SCAN, the best at each charge that the defect held. A relaxation stops, often at its first step in the second functional, once it is predicted to gain under 4 meV more in the first or 8 meV in the second, and that gain is counted. One that runs out of steps may have up to 50 meV left. The size correction (after Kumagai and Oba) uses a static permittivity of 11.3 to 14.9 by axis.", "Only the nearest neighbours are listed, so longer bonds may be left out.", "The remaining notes are on the crystal's structure and ground state.", "The gap in r²SCAN is typically 20 to 30% too narrow, by our tests."], "caution": "Some of these results are doubtful; see the notes after them.", "values": {"stable_charges": null, "transition_levels": null, "formation_energy_with_fermi_level_at_valence_band_top_eV": null, "formation_energy_with_fermi_level_in_mid_gap_eV": null}, "structure": {"cell": {"a": 4.062, "c": 19.747}, "sites": [["Sr", "2a", 0, 0, 0], ["La", "4e", 0, 0, 0.345], ["S", "4e", 0, 0, 0.1966], ["F", "8g", 0, 0.5, 0.0726]], "relaxed_in": "r²SCAN", "starting_structure": "a calculated one, made by putting other elements into a structure from the Materials Project or the Crystallography Open Database and relaxing it with the learned potential PET-OMat"}, "ground_state": {"method": "r²SCAN", "program": "our DFT code", "energy_above_hull_meV_per_atom": 1, "magnetic_order": "none"}, "notes_on_the_results": {"notes": ["The band edges are HSE06's, by our DFT code, 2.7 eV apart. Aligned by the mean electrostatic potential, HSE06's valence-band top lies 0.33 eV below r²SCAN's, and its conduction-band bottom 0.18 eV above r²SCAN's, whose gap is 2.24 eV with the supercell's settings. Unless it is said below, a deep level stays put while those edges move, so its depth changes by that edge's shift.", "The defect's levels aren't settled, since at a charge of +1 a run didn't finish or didn't settle.", "The study goes on without counting those runs of the defect, so none of the numbers below is settled. That leaves no calculated state at a charge of +1, though one there may be stable. It may lie far lower, so any formation energy below may be far too high, and any charge beyond those that were calculated is a guess. As the Fermi level rises through the gap, the defect's charge goes from 0 to −1. (0/−1) isn't settled: at a charge of 0, not every starting structure settled in the search for a distortion that traps its hole. It isn't known whether the defect can turn positive.", "At a charge of −1, it has 4 F at 1.98 Å and 1 S at 2.71 Å, where Sr had 8 F at 2.49 Å (of which 4 F are now 3.44 Å away), and lies 1.2 Å off the site.", "Formation energy, not settled: 0.81 eV with the Fermi level in mid-gap (2.12 eV or less at the valence-band top and −0.57 eV at the conduction-band bottom), under the conditions of growth that favour the defect most, with chemical potentials, counted from the elements at 0 K, of −2.51 eV for Li and −5.06 eV for Sr, in equilibrium with elemental S, solid SrF₂ from the Materials Project, solid LaSF from the Materials Project, solid LiF from the Materials Project and solid La₂SF₄ from OQMD. Where the energy is below zero, the defect would form until it had moved the Fermi level.", "At a charge of +1 at least one starting structure didn't settle, or rearranged the whole cell, and is left out. Much of the conduction-band bottom lies on La, whose 4f levels r²SCAN misplaces, so the defect's levels are less sure than usual.", "These further numbers aren't settled. With a calculated band mass of 0.84 free-electron masses, a hydrogen-like model would bind the hole at a charge of 0 by roughly 0.062 eV."]}, "run_times": {"this_property": ["Our DFT code, r²SCAN single point (9 atoms, 64 k-points): 6 s on 4 vCPUs (Intel Xeon).", "Our DFT code, HSE06 single point with band energies (9 atoms, 64 k-points, bands at 1 k-point): 9.2 min on 16 vCPUs (Intel Xeon).", "Our DFT code, r²SCAN single point with band energies (9 atoms, 147 k-points, bands at 4 k-points): 8 s on 4 vCPUs (Intel Xeon).", "Our DFT code, r²SCAN DFPT Γ-point phonons, permittivity and Born charges with their ground state (9 atoms, 100 k-points, further k-points of its own for the field's response): 20 s on 16 vCPUs (AMD EPYC).", "pydefect, finite-size charge corrections, 11 runs: 2 to 4 s each on 4 vCPUs, summing to 29 s.", "Its runs, timed or not, include those on the perfect crystal, and any on an element, but not those behind its hull of competing phases."]}}